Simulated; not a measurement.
{"formula": "Sr4Pb3SnTe8", "space_group": "R-3m", "property": "relaxed structure and formation energy", "method": {"name": "r²SCAN+rVV10", "program": "dft"}, "notes": ["A learned potential took the relaxation's first steps, and DFT finished it. No distortion of lower symmetry was looked for, except any that an order of spins or orbitals brings, so the crystal may be unstable against one.", "The values with spin–orbit coupling rest on a further run, with no atom moved. All the others leave it out. In our tests on four compounds of Pb, formation energies lay 0.12 eV per atom below measured enthalpies on average without the coupling, and 0.03 below with it.", "The hull is built from a list of measured and predicted phases of these elements, in the same method. Most of those were relaxed by a learned potential and then loosely by DFT, which in a few left the potential's cell as it was.", "Without spin–orbit coupling, which lowers free atoms of Tl, Pb, Bi and Po, the cohesive energy is too high.", "A label such as Sr1 counts that element's sites, in the structure's order.", "The formation energy is relative to fcc Sr (ferromagnetic in r²SCAN+rVV10, unlike the real metal; the moments lower that metal by about 8 meV per Sr atom), fcc Pb, grey Sn and trigonal Te.", "Our list of phases has no other structure of this formula, so none was compared.", "Without spin–orbit coupling, the gap in r²SCAN+rVV10 of a compound of Pb, Bi or Po can be far wider than the real one, as it is in PbTe and Bi₂Te₃.", "With spin–orbit coupling a gap in r²SCAN+rVV10 is usually too narrow, so it needn't be nearer the real one than the gap without."], "caution": "Some of these results are doubtful; see the notes after them.", "values": {"formation_energy_eV_per_atom": -1.203, "energy_above_hull_meV_per_atom": 36, "cohesive_energy_eV_per_atom": 3.74, "band_gap_eV": 1.74, "density_g_per_cm3": 6.16, "volume_Å3_per_atom": 35.6, "magnetic_order": "none", "formation_energy_with_spin_orbit_eV_per_atom": -1.158, "band_gap_with_spin_orbit_eV": 1.09, "dimensions_of_bonding": 3, "is_polar": false, "nearest_neighbours_Å": {"Sn–Te": 3.24, "Pb–Te": 3.27, "Sr–Te": 3.31}, "neighbours": {"Sr1": "6 Te at 3.34 Å [SrTe₆ octahedron]", "Sr2": "6 Te at 3.31 Å [SrTe₆ octahedron]", "Pb": "6 Te at 3.27 Å [PbTe₆ octahedron]", "Sn": "6 Te at 3.24 Å [SnTe₆ octahedron]", "Te1": "3 Pb at 3.27 Å and 3 Sr at 3.31 Å", "Te2": "1 Sn at 3.24 Å, 2 Pb at 3.27 Å and 3 Sr (2 at 3.31 and 1 at 3.34 Å)"}, "lowest_mixture_of_other_formulas": [{"formula": "SrTe", "space_group": "Fm-3m", "share_of_atoms": 0.5, "formation_energy_eV_per_atom": -2.04, "structure_is_from": "the Materials Project"}, {"formula": "PbTe", "space_group": "Fm-3m", "share_of_atoms": 0.375, "formation_energy_eV_per_atom": -0.489, "structure_is_from": "the Materials Project"}, {"formula": "SnTe", "space_group": "Fm-3m", "share_of_atoms": 0.125, "formation_energy_eV_per_atom": -0.283, "structure_is_from": "the Materials Project"}], "energy_above_that_mixture_meV_per_atom": 36}, "structure": {"cell": {"a": 9.286, "c": 22.883}, "sites": [["Sr", "3a", 0, 0, 0], ["Sr", "9e", 0.5, 0, 0], ["Pb", "9d", 0.5, 0, 0.5], ["Sn", "3b", 0, 0, 0.5], ["Te", "6c", 0, 0, 0.2483], ["Te", "18h", 0.1651, 0.8349, 0.581]], "relaxed_in": "r²SCAN+rVV10", "before_relaxation": {"source": "a calculated one from the Alexandria database", "space_group": "R-3m", "cell": {"a": 9.374, "c": 23.068}, "sites": [["Sr", "3a", 0, 0, 0], ["Sr", "9e", 0.5, 0, 0], ["Pb", "9d", 0.5, 0, 0.5], ["Sn", "3b", 0, 0, 0.5], ["Te", "6c", 0, 0, 0.2485], ["Te", "18h", 0.1651, 0.8349, 0.5812]]}}, "notes_on_the_results": {"notes": ["Through its 6 Te, Sr1 shares edges with 6 Sr and 6 Pb, and corners with 6 Sn. Through its 6 Te, Sr2 shares edges with 6 Sr, 4 Pb and 2 Sn, and corners with 6 Pb. Through its 6 Te, Pb shares edges with 6 Sr, 4 Pb and 2 Sn, and corners with 6 Sr. Through its 6 Te, Sn shares edges with 6 Sr and 6 Pb, and corners with 6 Sr.", "No moments survive from a start with parallel spins.", "Whether the band gap is direct is left open, since the calculated cell is nearly 4 copies of a smaller one, whose bands it folds together."], "on_the_method": {"known_error": "On compounds with a large volume per atom in our tests, it missed measured formation enthalpies by 0.06 eV per atom and volumes by 1.7% on average. Its competing phases and elements may have used any of our builds. Put on one zero, their energies agreed within 0.13 meV per atom in nine of ten, but about one magnetic run in fifty ended in another state."}}, "run_times": {"relaxation_and_ground_state": ["The learned potential PET-MAD, first guess at the structure, which DFT may not use (16 atoms): 17 s on 4 vCPUs (AMD EPYC).", "r²SCAN+rVV10 single point, 2 runs (16 atoms, 16 k-points): 15 s and 27 s (spin-polarised) on 4 vCPUs (Intel Xeon).", "r²SCAN+rVV10 relaxation, 2 runs (16 atoms): 9 s (16 k-points, 5 steps) and 13 s (4×4×4 k-mesh, 3 steps) on 16 vCPUs (Intel Xeon).", "r²SCAN+rVV10 single point with band energies (16 atoms, 16 k-points, bands at 30 k-points): 17 s on 16 vCPUs (Intel Xeon).", "r²SCAN+rVV10 single point with band energies (16 atoms, 16 k-points, bands at 7 k-points): 22 s on 4 vCPUs (Intel Xeon).", "r²SCAN+rVV10+SOC single point with band energies, 2 runs (16 atoms, 16 k-points): 16 s (bands at 8 k-points) and 30 s (with a search for the band edges over many further k-points) on 16 vCPUs (Intel Xeon).", "Together these used 28 vCPU-minutes."]}}